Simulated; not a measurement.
{"material": "Pt₃In on Ga₂AsP(110)", "family": "metallic compounds on III–V and II–VI semiconductors", "design": {"semiconductor": "Ga2AsP", "face": "(110)", "contact": "Pt3In"}, "name": "Pt₃In on Ga₂AsP(110)", "semiconductor": "Ga2AsP", "semiconductor_face": "(110)", "contact": "Pt3In", "contact_structure": "relaxed from COD 9009698", "contact_space_group": "Pm-3m", "spin": "none, so any magnetic order is left out", "terminating_element": null, "segregated_element": null, "method": "Periodic cells of alternating semiconductor and contact, each with two interfaces and its own orientation of the contact, which takes the strain. The learned potential PET-MAD chose each cell's endings and arrangement. Our DFT code then relaxed all but the semiconductor's middle in r²SCAN (PAW, 480 eV). A barrier joins r²SCAN's Fermi level to the bulk's HSE06 band edges through the electrostatic potential in that middle, with spin–orbit coupling in the valence edge. It and the interface energy are means of the cell's two interfaces. The interface energy is against the bulk semiconductor and the strained contact, whose strain energy is the learned potential's, at the chemical potentials given, which are in the middle of any range that is left free, and against the pure element for any added atoms. That with no reservoir has each cell at the potentials that favour it least, of those that the two crystals allow with the difference between the two mixed elements held as given. A relaxation has settled once its forces are under 0.12 eV/Å and the next step promises under 0.03 eV, or once they are under 0.35 eV/Å and two steps have gained under 0.03 eV.", "check_against_measurements": {"summary": "This method failed its comparison with measurements on such contacts. Against 47 published barriers of cleanly laid contacts on III–V crystals, nearly all pure metals and two on an antimony-covered face, it was 0.30 eV off (root mean square), and 0.19 eV too low on average. The difference between two contacts on one crystal was 0.22 eV off, which is worse than the 0.17 eV of predicting none, though the difference between two semiconductors under one metal did beat that. These compounds, the ordered alloys and interface energies are unchecked. So these values are this method's, and aren't known to be a real contact's.", "properties": {}}, "notes": ["arsenic's chemical potential is against its layers as r²SCAN relaxed them, which lie much further apart than in grey arsenic", "every interface is clean and at 0 K; the search lets the outer 3 to 4 Å of each crystal mix, which for a reactive metal can take up most or all of the contact, as that may be only 11 Å thick", "the search is short and can miss the lowest arrangement, and the barriers have no image lowering or band bending", "the k-mesh is shifted to leave out the zone's centre, so states at a band's very edge aren't sampled; a negative barrier means that the Fermi level lies in the band, and its size is rough", "VASP supplied the band edges' small steps from the k-mesh to the true extrema, and the spin–orbit shift", "the two mixed elements' chemical potentials differ as the energies of formation of GaAs and GaP do, or as nearly as the contact allows", "Ga₂AsP is an ordered crystal, which stands for the alloy with equal parts"], "caution": "Some of these results are doubtful; see the notes after them.", "electron_barrier_eV": 1.11, "hole_barrier_eV": 0.7, "hse06_band_gap_eV": 1.81, "interface_energy_J_per_m2": 0.02, "interface_energy_with_no_reservoir_J_per_m2": 0.27, "values_are": "means over the cells", "cells_without_a_result": 0, "barrier_standard_error_eV": 0.09, "barrier_standard_error_is": "from these cells' scatter", "chemical_potentials_against_the_elements_eV": {"Ga": -0.44, "As": -0.44, "P": -0.59, "Pt": -0.29, "In": -0.87}, "cells": [{"contact_face": "(110)", "contact_strains_percent": [-2.1, -2.1], "area_angstrom2": 43.7, "formula": "As14Ga30In8P16Pt28", "electron_barrier_eV": 1.21, "hole_barrier_eV": 0.6, "interface_energy_J_per_m2": -0.1, "k_mesh": [4, 4, 1], "largest_force_eV_per_angstrom": 0.053, "relaxation_settled": true, "thickest_mixed_layer_angstrom": 0.0, "contact_atoms": 36, "contact_atoms_over_3.6_angstrom_from_the_semiconductors": 20, "structure_from_the_learned_potential": {"lattice_angstrom": [[3.93, 5.561, 0.0], [-3.93, 5.561, 0.0], [-0.018, -2.787, 42.574]], "species": ["Pt", "Pt", "Pt", "Pt", "In", "Pt", "Pt", "In", "Pt", "Pt", "Pt", "Pt", "Ga", "Ga", "P", "P", "As", "As", "Ga", "Ga", "P", "P", "Ga", "Ga", "Ga", "Ga", "As", "As", "Ga", "P", "Ga", "P", "As", "Ga", "As", "Ga", "Ga", "P", "Ga", "P", "As", "Ga", "As", "Ga", "Ga", "P", "Ga", "P", "As", "Ga", "As", "Ga", "Ga", "P", "Ga", "P", "As", "As", "Ga", "Ga", "Ga", "P", "Ga", "P", "Ga", "Ga", "As", "As", "P", "P", "Ga", "Ga", "Pt", "Pt", "Pt", "Pt", "In", "Pt", "Pt", "In", "Pt", "Pt", "Pt", "Pt", "Pt", "Pt", "In", "In", "Pt", "Pt", "Pt", "Pt", "Pt", "Pt", "In", "In"], "cartesian_positions_angstrom": [[1.979, 3.231, -18.378], [1.975, 6.019, -18.377], [-1.954, 6.018, -18.377], [-1.958, 3.231, -18.378], [0.009, 7.395, -16.96], [0.012, 4.597, -16.932], [0.011, 10.235, -16.917], [0.012, 1.844, -16.84], [-2.003, 3.24, -15.402], [2.023, 3.24, -15.399], [-1.938, 5.957, -15.311], [1.955, 5.957, -15.312], [0.01, 4.495, -14.355], [0.01, 10.357, -14.272], [-1.144, 7.408, -13.742], [1.167, 7.409, -13.744], [0.011, 4.06, -11.902], [0.011, 9.882, -11.8], [-1.864, 8.33, -11.666], [1.887, 8.329, -11.667], [-1.912, 6.94, -9.777], [1.926, 6.94, -9.778], [0.007, 5.542, -9.897], [0.007, 11.263, -9.822], [-1.933, 8.297, -7.832], [1.945, 8.297, -7.832], [0.006, 4.137, -7.894], [0.006, 9.763, -7.88], [0.002, 0.05, -5.895], [-1.955, 6.944, -5.885], [0.002, 5.589, -5.914], [1.96, 6.944, -5.885], [0.0, 9.732, -3.931], [-1.965, 8.293, -3.931], [0.0, 4.171, -3.931], [1.965, 8.293, -3.931], [0.0, 0.049, -1.965], [-1.965, 6.951, -1.965], [0.0, 5.61, -1.965], [1.965, 6.951, -1.965], [0.0, 9.732, 0.0], [-1.965, 8.293, 0.0], [0.0, 4.171, 0.0], [1.965, 8.293, 0.0], [0.0, 0.049, 1.965], [-1.965, 6.951, 1.965], [0.0, 5.61, 1.965], [1.965, 6.951, 1.965], [0.0, 9.732, 3.931], [-1.965, 8.293, 3.931], [0.0, 4.171, 3.931], [1.965, 8.293, 3.931], [-0.004, 0.046, 5.897], [-1.962, 6.94, 5.882], [-0.004, 5.586, 5.915], [1.954, 6.941, 5.882], [-0.005, 9.756, 7.881], [-0.005, 4.131, 7.894], [1.935, 8.292, 7.831], [-1.944, 8.29, 7.832], [-0.009, 11.255, 9.823], [-1.928, 6.932, 9.777], [-0.009, 5.535, 9.898], [1.911, 6.932, 9.774], [-1.883, 8.32, 11.666], [1.87, 8.321, 11.663], [-0.007, 9.872, 11.8], [-0.006, 4.051, 11.902], [1.152, 7.405, 13.742], [-1.162, 7.404, 13.743], [-0.007, 10.353, 14.273], [-0.01, 4.497, 14.355], [1.937, 5.954, 15.31], [-1.958, 5.956, 15.312], [2.005, 3.238, 15.395], [-2.021, 3.237, 15.398], [-0.008, 1.843, 16.841], [-0.009, 10.234, 16.912], [-0.007, 4.594, 16.927], [-0.01, 7.392, 16.958], [-1.98, 3.228, 18.374], [-1.974, 6.014, 18.372], [1.962, 3.229, 18.375], [1.956, 6.014, 18.372], [-0.009, 7.4, 19.838], [-0.009, 1.843, 19.815], [-0.008, 4.623, 19.832], [-0.008, 10.184, 19.832], [1.958, 3.23, 21.285], [-1.975, 3.23, 21.284], [1.961, 6.011, 21.287], [-1.979, 6.011, 21.287], [-0.009, 4.62, 22.732], [-0.008, 10.181, 22.754], [-0.008, 1.842, 22.736], [-0.008, 7.401, 22.744]]}, "structure_relaxed_in_r2scan": {"lattice_angstrom": [[3.93, 5.561, 0.0], [-3.93, 5.561, 0.0], [-0.019, -2.783, 42.585]], "species": ["Pt", "Pt", "Pt", "Pt", "In", "Pt", "Pt", "In", "Pt", "Pt", "Pt", "Pt", "Ga", "Ga", "P", "P", "As", "As", "Ga", "Ga", "P", "P", "Ga", "Ga", "Ga", "Ga", "As", "As", "Ga", "P", "Ga", "P", "As", "Ga", "As", "Ga", "Ga", "P", "Ga", "P", "As", "Ga", "As", "Ga", "Ga", "P", "Ga", "P", "As", "Ga", "As", "Ga", "Ga", "P", "Ga", "P", "As", "As", "Ga", "Ga", "Ga", "P", "Ga", "P", "Ga", "Ga", "As", "As", "P", "P", "Ga", "Ga", "Pt", "Pt", "Pt", "Pt", "In", "Pt", "Pt", "In", "Pt", "Pt", "Pt", "Pt", "Pt", "Pt", "In", "In", "Pt", "Pt", "Pt", "Pt", "Pt", "Pt", "In", "In"], "cartesian_positions_angstrom": [[1.983, 3.238, -18.374], [1.976, 6.029, -18.368], [-1.958, 6.028, -18.368], [-1.965, 3.238, -18.374], [0.009, 7.395, -16.955], [0.009, 4.598, -16.976], [0.009, 10.24, -16.958], [0.009, 1.852, -16.815], [-2.028, 3.247, -15.396], [2.045, 3.247, -15.396], [-1.924, 5.958, -15.331], [1.941, 5.958, -15.331], [0.009, 4.448, -14.361], [0.009, 10.41, -14.261], [-1.154, 7.398, -13.744], [1.171, 7.398, -13.743], [0.009, 4.05, -11.903], [0.01, 9.902, -11.794], [-1.861, 8.321, -11.664], [1.88, 8.321, -11.664], [-1.908, 6.941, -9.771], [1.923, 6.941, -9.771], [0.008, 5.536, -9.897], [0.008, 11.262, -9.81], [-1.933, 8.291, -7.829], [1.944, 8.292, -7.829], [0.006, 4.138, -7.891], [0.006, 9.766, -7.873], [0.003, 0.05, -5.894], [-1.955, 6.947, -5.882], [0.003, 5.588, -5.915], [1.961, 6.947, -5.882], [0.0, 9.732, -3.931], [-1.965, 8.293, -3.931], [0.0, 4.171, -3.931], [1.965, 8.293, -3.931], [0.0, 0.049, -1.965], [-1.965, 6.951, -1.965], [0.0, 5.61, -1.965], [1.965, 6.951, -1.965], [0.0, 9.732, 0.0], [-1.965, 8.293, 0.0], [0.0, 4.171, 0.0], [1.965, 8.293, 0.0], [0.0, 0.049, 1.965], [-1.965, 6.951, 1.965], [0.0, 5.61, 1.965], [1.965, 6.951, 1.965], [0.0, 9.732, 3.931], [-1.965, 8.293, 3.931], [0.0, 4.171, 3.931], [1.965, 8.293, 3.931], [-0.004, 0.05, 5.894], [-1.962, 6.946, 5.882], [-0.004, 5.588, 5.914], [1.954, 6.946, 5.881], [-0.006, 9.764, 7.872], [-0.007, 4.136, 7.887], [1.932, 8.289, 7.828], [-1.945, 8.29, 7.827], [-0.009, 11.259, 9.808], [-1.924, 6.935, 9.767], [-0.009, 5.53, 9.894], [1.906, 6.935, 9.767], [-1.88, 8.316, 11.658], [1.861, 8.316, 11.658], [-0.01, 9.896, 11.79], [-0.01, 4.043, 11.899], [1.151, 7.396, 13.739], [-1.17, 7.397, 13.738], [-0.01, 10.398, 14.258], [-0.009, 4.445, 14.354], [1.926, 5.958, 15.323], [-1.945, 5.958, 15.322], [2.031, 3.248, 15.392], [-2.05, 3.248, 15.393], [-0.01, 1.848, 16.806], [-0.01, 10.239, 16.96], [-0.01, 4.599, 16.964], [-0.01, 7.396, 16.95], [-1.978, 3.233, 18.366], [-1.973, 6.023, 18.363], [1.958, 3.233, 18.366], [1.953, 6.024, 18.363], [-0.01, 7.409, 19.833], [-0.01, 1.844, 19.828], [-0.01, 4.622, 19.833], [-0.01, 10.191, 19.836], [1.957, 3.236, 21.292], [-1.977, 3.236, 21.291], [1.953, 6.017, 21.288], [-1.973, 6.017, 21.288], [-0.01, 4.624, 22.744], [-0.01, 10.191, 22.752], [-0.01, 1.844, 22.74], [-0.01, 7.411, 22.75]]}}, {"contact_face": "(100)", "contact_strains_percent": [3.8, -2.1], "area_angstrom2": 65.6, "formula": "As21Ga45In12P24Pt44", "electron_barrier_eV": 0.93, "hole_barrier_eV": 0.88, "interface_energy_J_per_m2": -0.03, "k_mesh": [6, 2, 1], "largest_force_eV_per_angstrom": 0.044, "relaxation_settled": true, "thickest_mixed_layer_angstrom": 0.0, "contact_atoms": 56, "contact_atoms_over_3.6_angstrom_from_the_semiconductors": 32, "structure_from_the_learned_potential": {"lattice_angstrom": [[0.0, 5.561, 0.0], [-11.791, 0.0, 0.0], [-3.949, -0.007, 43.221]], "species": ["Pt", "In", "In", "In", "Pt", "Pt", "In", "Pt", "Pt", "Pt", "Pt", "Pt", "Pt", "Pt", "Pt", "Pt", "P", "Ga", "Ga", "Ga", "P", "P", "Ga", "As", "As", "As", "Ga", "Ga", "P", "Ga", "Ga", "P", "P", "Ga", "Ga", "Ga", "Ga", "As", "As", "As", "Ga", "P", "Ga", "P", "Ga", "P", "As", "Ga", "As", "Ga", "As", "Ga", "Ga", "P", "Ga", "P", "Ga", "P", "As", "Ga", "As", "Ga", "As", "Ga", "Ga", "P", "Ga", "P", "Ga", "P", "As", "Ga", "As", "Ga", "As", "Ga", "Ga", "P", "Ga", "P", "Ga", "P", "As", "As", "As", "Ga", "Ga", "Ga", "Ga", "P", "P", "Ga", "Ga", "P", "Ga", "Ga", "As", "As", "As", "Ga", "P", "P", "Ga", "Ga", "Ga", "P", "Pt", "Pt", "Pt", "Pt", "Pt", "Pt", "Pt", "Pt", "Pt", "In", "Pt", "Pt", "In", "In", "In", "Pt", "Pt", "Pt", "Pt", "Pt", "Pt", "Pt", "Pt", "Pt", "In", "In", "In", "In", "Pt", "Pt", "Pt", "Pt", "Pt", "Pt", "Pt", "Pt", "Pt", "Pt", "Pt", "Pt"], "cartesian_positions_angstrom": [[-5.877, 1.944, -17.828], [-5.881, 4.739, -17.765], [-8.848, 1.947, -17.652], [-2.918, 1.947, -17.652], [-2.876, 4.736, -17.59], [-8.887, 4.737, -17.594], [-11.78, 4.716, -17.518], [-11.776, 1.922, -17.47], [-4.496, 3.348, -15.724], [-7.274, 3.346, -15.731], [-7.268, 0.578, -15.688], [-4.501, 0.579, -15.686], [-10.1, 3.33, -15.445], [-1.667, 3.332, -15.444], [-1.684, 0.522, -15.399], [-10.087, 0.52, -15.4], [-5.886, 1.988, -14.409], [-11.779, 4.722, -14.123], [-8.444, 4.745, -14.061], [-3.324, 4.749, -14.058], [-1.097, 1.935, -13.72], [-10.666, 1.935, -13.719], [-5.885, 2.671, -12.051], [-7.902, 4.093, -11.816], [-3.863, 4.091, -11.816], [-11.778, 4.308, -11.688], [-1.85, 2.746, -11.606], [-9.914, 2.747, -11.605], [-5.888, 1.386, -9.977], [-3.931, 5.598, -9.868], [-7.844, 5.598, -9.868], [-1.969, 1.371, -9.734], [-9.806, 1.371, -9.734], [0.008, 5.671, -9.706], [-5.889, 2.709, -7.936], [-9.794, 2.748, -7.807], [-1.984, 2.749, -7.807], [-3.947, 4.173, -7.889], [-7.831, 4.173, -7.889], [-11.784, 4.148, -7.83], [-7.837, 0.039, -5.899], [-9.81, 1.377, -5.88], [-3.949, 0.039, -5.899], [-5.893, 1.402, -5.933], [0.002, 0.05, -5.88], [-1.976, 1.377, -5.88], [-7.861, 4.171, -3.931], [-9.826, 2.732, -3.931], [-3.93, 4.171, -3.931], [-5.896, 2.732, -3.931], [0.0, 4.171, -3.931], [-1.965, 2.732, -3.931], [-7.861, 0.049, -1.965], [-9.826, 1.39, -1.965], [-3.93, 0.049, -1.965], [-5.896, 1.39, -1.965], [0.0, 0.049, -1.965], [-1.965, 1.39, -1.965], [-7.861, 4.171, 0.0], [-9.826, 2.732, 0.0], [-3.93, 4.171, 0.0], [-5.896, 2.732, 0.0], [0.0, 4.171, 0.0], [-1.965, 2.732, 0.0], [-7.861, 0.049, 1.965], [-9.826, 1.39, 1.965], [-3.93, 0.049, 1.965], [-5.896, 1.39, 1.965], [0.0, 0.049, 1.965], [-1.965, 1.39, 1.965], [-7.861, 4.171, 3.931], [-9.826, 2.732, 3.931], [-3.93, 4.171, 3.931], [-5.896, 2.732, 3.931], [0.0, 4.171, 3.931], [-1.965, 2.732, 3.931], [-7.886, 0.036, 5.901], [-9.83, 1.399, 5.93], [-3.935, 0.047, 5.882], [-5.913, 1.375, 5.877], [0.017, 0.036, 5.901], [-1.956, 1.374, 5.877], [-3.936, 4.144, 7.831], [-11.773, 4.168, 7.889], [-7.89, 4.168, 7.889], [-5.926, 2.744, 7.806], [-1.945, 2.744, 7.804], [-9.831, 2.703, 7.935], [-3.941, 5.667, 9.708], [-1.962, 1.365, 9.73], [-5.918, 1.366, 9.733], [-11.792, 5.592, 9.867], [-7.878, 5.592, 9.868], [-9.834, 1.38, 9.974], [-2.074, 2.738, 11.602], [-5.8, 2.739, 11.605], [-3.937, 4.301, 11.689], [-7.815, 4.081, 11.814], [-0.062, 4.083, 11.814], [-9.836, 2.662, 12.05], [-5.048, 1.933, 13.72], [-2.826, 1.933, 13.718], [-7.278, 4.745, 14.055], [-0.6, 4.743, 14.058], [-3.938, 4.725, 14.123], [-9.834, 1.984, 14.407], [-2.24, 0.519, 15.396], [-5.639, 0.52, 15.399], [-5.62, 3.333, 15.439], [-2.258, 3.33, 15.442], [-8.453, 0.576, 15.681], [-11.218, 0.574, 15.686], [-11.223, 3.342, 15.723], [-8.446, 3.345, 15.723], [-3.934, 1.919, 17.466], [-3.939, 4.713, 17.51], [-6.828, 4.733, 17.591], [-1.046, 4.733, 17.592], [-6.867, 1.943, 17.647], [-1.007, 1.943, 17.648], [-9.832, 4.735, 17.761], [-9.828, 1.939, 17.826], [-8.286, 0.548, 19.678], [-5.362, 3.328, 19.566], [-2.513, 0.549, 19.576], [-11.373, 3.341, 19.669], [-11.378, 0.55, 19.674], [-8.292, 3.34, 19.671], [-5.361, 0.548, 19.575], [-2.513, 3.328, 19.567], [-9.834, 4.727, 21.608], [-6.802, 1.946, 21.607], [-3.936, 4.721, 21.607], [-1.07, 1.947, 21.608], [-9.832, 1.947, 21.608], [-6.789, 4.722, 21.608], [-3.936, 1.944, 21.609], [-1.081, 4.724, 21.608], [-8.287, 0.548, 23.54], [-5.362, 3.327, 23.649], [-2.513, 0.548, 23.64], [-11.372, 3.34, 23.548], [-11.377, 0.548, 23.542], [-8.291, 3.339, 23.545], [-5.362, 0.547, 23.64], [-2.512, 3.327, 23.648]]}, "structure_relaxed_in_r2scan": {"lattice_angstrom": [[0.0, 5.561, 0.0], [-11.791, 0.0, 0.0], [-3.949, -0.012, 43.124]], "species": ["Pt", "In", "In", "In", "Pt", "Pt", "In", "Pt", "Pt", "Pt", "Pt", "Pt", "Pt", "Pt", "Pt", "Pt", "P", "Ga", "Ga", "Ga", "P", "P", "Ga", "As", "As", "As", "Ga", "Ga", "P", "Ga", "Ga", "P", "P", "Ga", "Ga", "Ga", "Ga", "As", "As", "As", "Ga", "P", "Ga", "P", "Ga", "P", "As", "Ga", "As", "Ga", "As", "Ga", "Ga", "P", "Ga", "P", "Ga", "P", "As", "Ga", "As", "Ga", "As", "Ga", "Ga", "P", "Ga", "P", "Ga", "P", "As", "Ga", "As", "Ga", "As", "Ga", "Ga", "P", "Ga", "P", "Ga", "P", "As", "As", "As", "Ga", "Ga", "Ga", "Ga", "P", "P", "Ga", "Ga", "P", "Ga", "Ga", "As", "As", "As", "Ga", "P", "P", "Ga", "Ga", "Ga", "P", "Pt", "Pt", "Pt", "Pt", "Pt", "Pt", "Pt", "Pt", "Pt", "In", "Pt", "Pt", "In", "In", "In", "Pt", "Pt", "Pt", "Pt", "Pt", "Pt", "Pt", "Pt", "Pt", "In", "In", "In", "In", "Pt", "Pt", "Pt", "Pt", "Pt", "Pt", "Pt", "Pt", "Pt", "Pt", "Pt", "Pt"], "cartesian_positions_angstrom": [[-5.885, 1.952, -17.835], [-5.885, 4.75, -17.772], [-8.847, 1.953, -17.624], [-2.924, 1.953, -17.624], [-2.87, 4.748, -17.59], [-8.902, 4.748, -17.59], [-11.781, 4.724, -17.492], [-11.781, 1.932, -17.464], [-4.511, 3.364, -15.742], [-7.261, 3.364, -15.743], [-7.255, 0.586, -15.69], [-4.517, 0.586, -15.689], [-10.076, 3.346, -15.415], [-1.696, 3.346, -15.415], [-1.703, 0.522, -15.367], [-10.069, 0.522, -15.367], [-5.886, 1.994, -14.436], [-11.781, 4.73, -14.144], [-8.381, 4.75, -14.066], [-3.39, 4.75, -14.065], [-1.114, 1.944, -13.724], [-10.659, 1.945, -13.724], [-5.887, 2.658, -12.063], [-7.9, 4.081, -11.811], [-3.875, 4.081, -11.811], [-11.783, 4.316, -11.699], [-1.856, 2.747, -11.603], [-9.919, 2.747, -11.602], [-5.889, 1.381, -9.976], [-3.931, 5.595, -9.882], [-7.847, 5.596, -9.882], [-1.967, 1.368, -9.726], [-9.811, 1.368, -9.726], [0.006, 5.662, -9.716], [-5.891, 2.701, -7.946], [-9.794, 2.743, -7.808], [-1.988, 2.743, -7.808], [-3.95, 4.176, -7.889], [-7.832, 4.176, -7.889], [-11.787, 4.142, -7.828], [-7.837, 0.04, -5.906], [-9.811, 1.378, -5.874], [-3.949, 0.04, -5.906], [-5.893, 1.404, -5.925], [0.002, 0.05, -5.89], [-1.976, 1.378, -5.874], [-7.861, 4.171, -3.931], [-9.826, 2.732, -3.931], [-3.93, 4.171, -3.931], [-5.896, 2.732, -3.931], [0.0, 4.171, -3.931], [-1.965, 2.732, -3.931], [-7.861, 0.049, -1.965], [-9.826, 1.39, -1.965], [-3.93, 0.049, -1.965], [-5.896, 1.39, -1.965], [0.0, 0.049, -1.965], [-1.965, 1.39, -1.965], [-7.861, 4.171, 0.0], [-9.826, 2.732, 0.0], [-3.93, 4.171, 0.0], [-5.896, 2.732, 0.0], [0.0, 4.171, 0.0], [-1.965, 2.732, 0.0], [-7.861, 0.049, 1.965], [-9.826, 1.39, 1.965], [-3.93, 0.049, 1.965], [-5.896, 1.39, 1.965], [0.0, 0.049, 1.965], [-1.965, 1.39, 1.965], [-7.861, 4.171, 3.931], [-9.826, 2.732, 3.931], [-3.93, 4.171, 3.931], [-5.896, 2.732, 3.931], [0.0, 4.171, 3.931], [-1.965, 2.732, 3.931], [-7.884, 0.038, 5.909], [-9.829, 1.402, 5.927], [-3.933, 0.048, 5.893], [-5.911, 1.377, 5.876], [0.018, 0.037, 5.909], [-1.955, 1.377, 5.877], [-3.935, 4.14, 7.833], [-11.772, 4.173, 7.895], [-7.889, 4.174, 7.895], [-5.927, 2.74, 7.814], [-1.943, 2.739, 7.814], [-9.83, 2.698, 7.952], [-3.937, 5.657, 9.726], [-1.964, 1.365, 9.736], [-5.91, 1.365, 9.735], [-11.791, 5.591, 9.891], [-7.875, 5.591, 9.891], [-9.833, 1.379, 9.984], [-2.075, 2.742, 11.616], [-5.802, 2.742, 11.615], [-3.939, 4.312, 11.712], [-7.822, 4.077, 11.824], [-0.056, 4.077, 11.825], [-9.835, 2.652, 12.077], [-5.063, 1.94, 13.74], [-2.816, 1.94, 13.74], [-7.34, 4.745, 14.082], [-0.538, 4.744, 14.082], [-3.94, 4.725, 14.16], [-9.836, 1.988, 14.454], [-2.227, 0.517, 15.384], [-5.652, 0.518, 15.385], [-5.645, 3.341, 15.432], [-2.234, 3.341, 15.432], [-8.467, 0.58, 15.707], [-11.204, 0.58, 15.71], [-11.21, 3.358, 15.761], [-8.46, 3.358, 15.76], [-3.939, 1.924, 17.487], [-3.939, 4.715, 17.514], [-6.818, 4.741, 17.612], [-1.061, 4.741, 17.612], [-6.874, 1.946, 17.646], [-1.005, 1.946, 17.647], [-9.834, 4.742, 17.796], [-9.834, 1.944, 17.858], [-8.274, 0.56, 19.683], [-5.354, 3.335, 19.565], [-2.528, 0.554, 19.579], [-11.394, 3.349, 19.673], [-11.395, 0.56, 19.681], [-8.276, 3.348, 19.674], [-5.35, 0.554, 19.578], [-2.524, 3.335, 19.566], [-9.835, 4.732, 21.577], [-6.791, 1.953, 21.577], [-3.939, 4.72, 21.576], [-1.086, 1.953, 21.577], [-9.835, 1.957, 21.578], [-6.798, 4.73, 21.577], [-3.94, 1.948, 21.576], [-1.08, 4.73, 21.577], [-8.274, 0.558, 23.47], [-5.354, 3.333, 23.586], [-2.528, 0.552, 23.574], [-11.394, 3.347, 23.48], [-11.396, 0.558, 23.471], [-8.275, 3.347, 23.479], [-5.35, 0.552, 23.574], [-2.524, 3.333, 23.586]]}}, {"contact_face": "(110)", "contact_strains_percent": [-2.1, -2.1], "area_angstrom2": 65.6, "formula": "As21Ga45In12P24Pt43", "electron_barrier_eV": 1.19, "hole_barrier_eV": 0.62, "interface_energy_J_per_m2": 0.21, "k_mesh": [4, 4, 1], "largest_force_eV_per_angstrom": 0.067, "relaxation_settled": true, "thickest_mixed_layer_angstrom": 2.8, "contact_atoms": 55, "contact_atoms_over_3.6_angstrom_from_the_semiconductors": 23, "structure_from_the_learned_potential": {"lattice_angstrom": [[3.93, 5.561, 0.0], [-7.861, 5.561, 0.0], [-2.839, 4.039, 42.655]], "species": ["Pt", "Pt", "Pt", "Pt", "Pt", "Pt", "Pt", "In", "In", "In", "Pt", "Pt", "P", "Pt", "Pt", "Ga", "P", "Ga", "Pt", "P", "Ga", "Pt", "Pt", "Pt", "Pt", "Ga", "Ga", "As", "Ga", "As", "As", "P", "P", "Ga", "P", "Ga", "Ga", "Ga", "Ga", "Ga", "As", "As", "As", "Ga", "P", "Ga", "P", "Ga", "P", "As", "Ga", "As", "Ga", "As", "Ga", "Ga", "P", "Ga", "P", "Ga", "P", "As", "Ga", "As", "Ga", "As", "Ga", "Ga", "P", "Ga", "P", "Ga", "P", "As", "Ga", "As", "Ga", "As", "Ga", "Ga", "P", "Ga", "P", "Ga", "P", "As", "As", "As", "Ga", "Ga", "Ga", "Ga", "Ga", "Ga", "P", "P", "P", "Ga", "As", "As", "Ga", "As", "Ga", "P", "Pt", "P", "Pt", "Pt", "Pt", "P", "Ga", "Pt", "Pt", "Pt", "Ga", "Ga", "Pt", "In", "In", "Pt", "In", "Pt", "Pt", "Pt", "Pt", "Pt", "Pt", "Pt", "Pt", "Pt", "In", "In", "In", "Pt", "Pt", "Pt", "Pt", "Pt", "Pt", "Pt", "Pt", "Pt", "In", "In", "In"], "cartesian_positions_angstrom": [[2.139, 6.001, -18.544], [-0.48, 5.036, -18.49], [-3.073, 4.071, -18.475], [-7.006, 6.98, -18.483], [-1.781, 8.728, -18.466], [-4.384, 7.845, -18.427], [-3.718, 10.228, -17.095], [1.478, 3.699, -17.071], [-4.986, 5.504, -17.043], [0.14, 7.321, -17.036], [-1.167, 2.818, -16.903], [-2.394, 6.203, -16.835], [0.299, 1.289, -15.958], [2.074, 5.892, -15.608], [-1.78, 8.811, -15.567], [-2.371, 4.052, -15.151], [-3.143, 7.039, -14.844], [-4.239, 9.424, -14.8], [-5.498, 7.246, -14.757], [0.466, 6.138, -14.033], [-5.515, 4.9, -13.755], [0.152, 0.548, -13.426], [0.113, 8.302, -13.329], [-1.784, 5.879, -13.322], [1.879, 4.561, -12.957], [-6.352, 7.794, -12.231], [-1.641, 2.056, -12.209], [-3.711, 4.915, -12.132], [-1.92, 7.976, -11.819], [-0.36, 4.348, -11.9], [-3.785, 9.775, -11.759], [-5.931, 7.012, -9.912], [1.995, 6.877, -9.891], [-3.946, 5.7, -9.812], [-1.94, 6.982, -9.679], [-0.0, 5.599, -9.801], [-3.885, 11.143, -9.726], [-1.959, 2.706, -7.944], [-5.899, 8.3, -7.897], [-1.952, 8.332, -7.772], [-3.916, 4.177, -7.903], [-0.004, 4.147, -7.864], [-3.927, 9.715, -7.792], [-3.924, 5.603, -5.91], [-1.954, 6.938, -5.866], [-0.01, 0.068, -5.874], [-5.892, 6.951, -5.916], [0.009, 5.597, -5.9], [1.955, 6.966, -5.921], [-3.93, 4.171, -3.931], [-1.965, 8.293, -3.931], [-3.93, 9.732, -3.931], [-5.896, 8.293, -3.931], [0.0, 4.171, -3.931], [-1.965, 2.732, -3.931], [-3.93, 5.61, -1.965], [-1.965, 6.951, -1.965], [0.0, 0.049, -1.965], [-5.896, 6.951, -1.965], [0.0, 5.61, -1.965], [1.965, 6.951, -1.965], [-3.93, 4.171, 0.0], [-1.965, 8.293, 0.0], [-3.93, 9.732, 0.0], [-5.896, 8.293, 0.0], [0.0, 4.171, 0.0], [-1.965, 2.732, 0.0], [-3.93, 5.61, 1.965], [-1.965, 6.951, 1.965], [0.0, 0.049, 1.965], [-5.896, 6.951, 1.965], [0.0, 5.61, 1.965], [1.965, 6.951, 1.965], [-3.93, 4.171, 3.931], [-1.965, 8.293, 3.931], [-3.93, 9.732, 3.931], [-5.896, 8.293, 3.931], [0.0, 4.171, 3.931], [-1.965, 2.732, 3.931], [-3.933, 5.597, 5.907], [-1.974, 6.956, 5.92], [-0.002, 0.038, 5.902], [-5.897, 6.941, 5.892], [-0.01, 5.613, 5.883], [1.961, 6.941, 5.877], [-0.006, 4.166, 7.833], [-3.934, 9.721, 7.881], [-3.938, 4.159, 7.888], [-1.964, 2.731, 7.82], [-5.904, 8.293, 7.842], [-1.976, 8.285, 7.912], [-0.035, 5.635, 9.761], [-3.933, 5.627, 9.838], [-3.936, 11.174, 9.836], [1.958, 6.936, 9.758], [-5.905, 6.952, 9.816], [-1.981, 6.956, 9.904], [-5.896, 8.478, 11.601], [-3.999, 4.058, 11.746], [-0.035, 4.263, 11.75], [-1.911, 2.702, 11.713], [-3.788, 9.706, 11.829], [-1.99, 8.001, 12.116], [2.094, 6.77, 13.548], [0.023, 5.851, 13.616], [-3.86, 5.006, 13.869], [-4.948, 8.152, 13.865], [-4.004, 10.805, 13.957], [-2.547, 6.906, 14.332], [-5.831, 6.148, 14.345], [0.865, 3.672, 14.553], [-0.25, 8.331, 14.68], [-1.843, 4.203, 14.793], [-0.728, 1.844, 15.448], [-2.114, 9.1, 16.068], [-0.793, 6.205, 16.17], [-6.513, 5.946, 16.553], [-3.926, 6.816, 16.806], [2.648, 4.912, 16.806], [0.115, 3.965, 16.903], [-2.769, 3.038, 17.02], [-4.671, 4.521, 18.242], [-2.034, 5.42, 18.282], [-3.321, 9.081, 18.261], [0.634, 6.297, 18.307], [-5.882, 8.131, 18.318], [-0.655, 1.625, 18.315], [2.588, 4.892, 19.797], [-2.677, 3.062, 19.781], [-3.944, 6.787, 19.773], [-0.044, 3.972, 19.795], [-1.333, 7.721, 19.708], [-6.584, 5.846, 19.765], [-0.696, 1.658, 21.246], [-1.993, 5.391, 21.242], [-3.289, 9.09, 21.218], [-5.931, 8.156, 21.256], [0.618, 6.286, 21.24], [-4.617, 4.471, 21.239], [-0.031, 3.999, 22.73], [-1.318, 7.704, 22.668], [-6.6, 5.831, 22.697], [-2.638, 3.063, 22.671], [-3.96, 6.788, 22.676], [2.578, 4.905, 22.734]]}, "structure_relaxed_in_r2scan": {"lattice_angstrom": [[3.93, 5.561, 0.0], [-7.861, 5.561, 0.0], [-2.826, 4.05, 42.701]], "species": ["Pt", "Pt", "Pt", "Pt", "Pt", "Pt", "Pt", "In", "In", "In", "Pt", "Pt", "P", "Pt", "Pt", "Ga", "P", "Ga", "Pt", "P", "Ga", "Pt", "Pt", "Pt", "Pt", "Ga", "Ga", "As", "Ga", "As", "As", "P", "P", "Ga", "P", "Ga", "Ga", "Ga", "Ga", "Ga", "As", "As", "As", "Ga", "P", "Ga", "P", "Ga", "P", "As", "Ga", "As", "Ga", "As", "Ga", "Ga", "P", "Ga", "P", "Ga", "P", "As", "Ga", "As", "Ga", "As", "Ga", "Ga", "P", "Ga", "P", "Ga", "P", "As", "Ga", "As", "Ga", "As", "Ga", "Ga", "P", "Ga", "P", "Ga", "P", "As", "As", "As", "Ga", "Ga", "Ga", "Ga", "Ga", "Ga", "P", "P", "P", "Ga", "As", "As", "Ga", "As", "Ga", "P", "Pt", "P", "Pt", "Pt", "Pt", "P", "Ga", "Pt", "Pt", "Pt", "Ga", "Ga", "Pt", "In", "In", "Pt", "In", "Pt", "Pt", "Pt", "Pt", "Pt", "Pt", "Pt", "Pt", "Pt", "In", "In", "In", "Pt", "Pt", "Pt", "Pt", "Pt", "Pt", "Pt", "Pt", "Pt", "In", "In", "In"], "cartesian_positions_angstrom": [[2.11, 5.996, -18.548], [-0.502, 5.056, -18.5], [-3.078, 4.087, -18.45], [-7.019, 6.969, -18.579], [-1.782, 8.774, -18.468], [-4.392, 7.873, -18.474], [-3.71, 10.305, -17.099], [1.462, 3.636, -17.116], [-5.007, 5.555, -17.043], [0.13, 7.354, -17.008], [-1.141, 2.77, -16.906], [-2.432, 6.298, -16.955], [0.241, 1.301, -15.795], [2.003, 5.814, -15.68], [-1.806, 8.837, -15.551], [-2.279, 3.934, -15.09], [-3.119, 7.028, -14.91], [-4.261, 9.444, -14.826], [-5.434, 7.216, -14.69], [0.431, 6.102, -14.074], [-5.538, 4.846, -13.683], [0.151, 0.621, -13.42], [0.144, 8.254, -13.323], [-1.8, 5.807, -13.41], [1.896, 4.6, -12.955], [-6.318, 7.817, -12.177], [-1.641, 2.069, -12.166], [-3.721, 4.902, -12.113], [-1.931, 7.872, -11.862], [-0.36, 4.354, -11.887], [-3.764, 9.739, -11.787], [-5.933, 7.0, -9.882], [1.997, 6.888, -9.868], [-3.936, 5.706, -9.8], [-1.944, 6.989, -9.669], [-0.007, 5.614, -9.806], [-3.897, 11.129, -9.745], [-1.954, 2.71, -7.927], [-5.914, 8.298, -7.88], [-1.955, 8.339, -7.766], [-3.914, 4.182, -7.893], [-0.006, 4.166, -7.859], [-3.936, 9.713, -7.798], [-3.922, 5.607, -5.907], [-1.952, 6.945, -5.864], [-0.015, 0.065, -5.878], [-5.896, 6.948, -5.909], [0.009, 5.602, -5.896], [1.956, 6.971, -5.916], [-3.93, 4.171, -3.931], [-1.965, 8.293, -3.931], [-3.93, 9.732, -3.931], [-5.896, 8.293, -3.931], [0.0, 4.171, -3.931], [-1.965, 2.732, -3.931], [-3.93, 5.61, -1.965], [-1.965, 6.951, -1.965], [0.0, 0.049, -1.965], [-5.896, 6.951, -1.965], [0.0, 5.61, -1.965], [1.965, 6.951, -1.965], [-3.93, 4.171, 0.0], [-1.965, 8.293, 0.0], [-3.93, 9.732, 0.0], [-5.896, 8.293, 0.0], [0.0, 4.171, 0.0], [-1.965, 2.732, 0.0], [-3.93, 5.61, 1.965], [-1.965, 6.951, 1.965], [0.0, 0.049, 1.965], [-5.896, 6.951, 1.965], [0.0, 5.61, 1.965], [1.965, 6.951, 1.965], [-3.93, 4.171, 3.931], [-1.965, 8.293, 3.931], [-3.93, 9.732, 3.931], [-5.896, 8.293, 3.931], [0.0, 4.171, 3.931], [-1.965, 2.732, 3.931], [-3.937, 5.599, 5.904], [-1.976, 6.954, 5.912], [-0.005, 0.041, 5.895], [-5.901, 6.945, 5.884], [-0.012, 5.613, 5.883], [1.96, 6.944, 5.873], [-0.01, 4.169, 7.836], [-3.94, 9.727, 7.864], [-3.948, 4.159, 7.878], [-1.973, 2.737, 7.812], [-5.905, 8.294, 7.83], [-1.989, 8.281, 7.9], [-0.037, 5.653, 9.76], [-3.939, 5.618, 9.833], [-3.956, 11.193, 9.805], [1.948, 6.955, 9.75], [-5.913, 6.937, 9.782], [-1.995, 6.958, 9.886], [-5.918, 8.442, 11.576], [-4.021, 4.04, 11.737], [-0.041, 4.248, 11.727], [-1.935, 2.723, 11.703], [-3.839, 9.721, 11.773], [-2.059, 8.041, 12.075], [2.037, 6.849, 13.589], [0.063, 5.758, 13.637], [-3.84, 4.933, 13.869], [-4.918, 8.074, 13.799], [-4.046, 10.891, 13.858], [-2.526, 6.825, 14.239], [-5.822, 6.095, 14.322], [0.934, 3.605, 14.612], [-0.241, 8.258, 14.713], [-1.831, 4.16, 14.8], [-0.717, 1.833, 15.484], [-1.924, 9.145, 16.217], [-0.805, 6.186, 16.185], [-6.487, 5.971, 16.522], [-3.886, 6.83, 16.82], [2.662, 4.928, 16.798], [0.125, 3.986, 16.933], [-2.739, 3.056, 17.062], [-4.655, 4.537, 18.308], [-2.015, 5.425, 18.324], [-3.332, 9.101, 18.259], [0.642, 6.314, 18.341], [-5.874, 8.136, 18.332], [-0.638, 1.609, 18.324], [2.599, 4.902, 19.828], [-2.676, 3.071, 19.818], [-3.927, 6.81, 19.809], [-0.033, 3.963, 19.81], [-1.332, 7.737, 19.724], [-6.576, 5.866, 19.795], [-0.694, 1.667, 21.277], [-1.98, 5.396, 21.251], [-3.274, 9.105, 21.244], [-5.924, 8.172, 21.288], [0.614, 6.302, 21.26], [-4.616, 4.504, 21.267], [-0.009, 3.999, 22.754], [-1.322, 7.735, 22.682], [-6.598, 5.867, 22.753], [-2.636, 3.082, 22.694], [-3.964, 6.811, 22.721], [2.589, 4.922, 22.733]]}}], "notes_on_the_results": {"notes": ["in 1 of its 3 cells the two crystals have mixed, so the interface isn't abrupt: the barrier there is that of the mixed layer found, and not of the contact's own crystal and face, and the interface energy includes the heat of that reaction, as far as this thin cell and short search let it go", "the search could add or remove atoms at the chemical potentials given, as if from a reservoir, and the interface energy includes what that gained; had the two crystals been their only source, with pure elements left over or the alloy's proportions shifted, the same cells would give 0.27 J/m², or less if those elements reacted in turn"]}, "run_times": ["structure search with the learned potential PET-MAD, 3 runs (96 to 146 atoms): 434 to 795 s each on 16 vCPUs (AMD EPYC).", "r²SCAN relaxation in our DFT code, 3 runs (96 to 146 atoms): 91 to 281 s each on 16 vCPUs (AMD EPYC, Intel Xeon).", "r²SCAN single point in our DFT code (96 atoms): 632 s on 16 vCPUs (Intel Xeon).", "r²SCAN single point in our DFT code, 2 runs (145 to 146 atoms): 396 to 485 s each on 16 vCPUs (Intel Xeon)."]}